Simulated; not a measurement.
{"formula": "Mg14CrSb", "space_group": "P-6m2", "property": "Mössbauer parameters", "of": {"nucleus": "121Sb"}, "method": {"name": "r²SCAN", "program": "dft", "known_error": "In our tests its isomer shifts missed 16 measured ones by 0.5 mm/s on average, and its quadrupole couplings missed 83 measured ones of various elements, three of them Sb's, by 10% in the median."}, "notes": ["The parameters are for atoms at rest. Velocities are for the γ ray of 37.13 keV. The coupling is eQVzz, for the ground level's tabulated quadrupole moment Q of −543 mb (Stone, IAEA, INDC(NDS)-0833, 2021).", "The hyperfine field rests on the calculated magnetic order, leaves out its orbital and dipolar parts, and isn't given as a value. At Sb in Pd₂MnSb it was 15% too large (Phys. Rev. C 13, OSTI 7362589).", "The isomer shift is against InSb, from the density at the nucleus by a straight line that is fitted to the measured shifts of 16 sites. In our tests that line put InSb itself at +0.47 mm/s, and not at zero. How well it ranks similar crystals hasn't been tested.", "Spin–orbit coupling is left out, which can move the gradients at and beside Sb. In our tests it moved some heavy elements' by next to nothing, and Bi's in Bi₂Se₃ by over half.", "The gradients are those of the magnetic state, whose order, uneven filling of the orbitals or slight distortion can give a site a gradient or an asymmetry that the structure's symmetry forbids.", "The remaining notes are on the crystal's structure and ground state.", "r²SCAN puts the magnetic metals Cr, Fe and Co too low in energy beside many of their compounds, so one that has been made can seem unstable, most of all where that element is among its competing phases.", "r²SCAN can give a metal moments that are too large, or that the real one lacks, and can choose the wrong order."], "caution": "Some of these results are doubtful; see the notes after them.", "values": {"sites": {"Sb": {"isomer_shift_mm_per_s": -0.95, "quadrupole_coupling_mm_per_s": -2.19, "Vzz_1e21_V_per_m2": 4.99, "asymmetry": 0.11, "Vzz_axis": "along c", "contact_hyperfine_field_T": null}}}, "structure": {"cell": {"a": 6.317, "c": 10.204}, "sites": [["Mg", "2g", 0, 0, 0.2501], ["Mg", "3j", 0.8336, 0.1664, 0], ["Mg", "3k", 0.834, 0.166, 0.5], ["Mg", "6n", 0.4992, 0.5008, 0.245], ["Cr", "1c", "1/3", "2/3", 0], ["Sb", "1d", "1/3", "2/3", 0.5]], "relaxed_in": "r²SCAN", "starting_structure": "a calculated one from the Alexandria database"}, "ground_state": {"method": "r²SCAN", "program": "dft", "energy_above_hull_meV_per_atom": 81, "magnetic_order": "antiferromagnetic"}, "notes_on_the_results": {"notes": ["At Sb, a coarser mesh of k-points changes the quadrupole coupling by 0.16 mm/s.", "At Sb the calculation gives a contact hyperfine field of size 18.0 T.", "By Löwdin's projections, Sb's valence shell holds 1.92 s and 4.73 p electrons, of which the p orbital along the axis of Vzz holds 1.55 electrons, and the two across it 1.59 each on average. These counts move charge from anions to cations, so they compare only between sites with like neighbours, and to about 0.03 electron. In our tests an imbalance of under 0.2 electron followed the gradient poorly. In a few test crystals an s electron was worth about −19 mm/s of shift, and a p electron +1.", "The remaining notes are on the crystal's structure and ground state.", "A non-collinear magnetic order, of which none was calculated, is likely to be lower.", "In its magnetic order, a distortion strains the crystal by up to 0.3%, which is averaged out in the structure that is given."]}, "run_times": {"this_property": ["r²SCAN single point with electric field gradients, 2 runs (32 atoms, spin-polarised): 87 s (90 k-points) and 2.0 min (144 k-points) on 16 vCPUs (Intel Xeon).", "r²SCAN single point (32 atoms, 320 k-points, spin-polarised): 4.4 min on 16 vCPUs (Intel Xeon).", "Together these used 2.1 vCPU-hours."]}}